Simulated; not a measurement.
{"formula": "TlAgSe2", "space_group": "P6_3/mcm", "property": "the paramagnet's gap, local moments and mass enhancement, from its d electrons' repulsion", "method": {"name": "DFT+DMFT, starting from the crystal as relaxed in r²SCAN+rVV10", "program": "w2dynamics 1.1.5; Quantum ESPRESSO 7.5; TRIQS 4.0.2", "settings": {"double_counting": "fixed", "kelvin": 600, "anion_u": true}, "run_in": "r²SCAN+DMFT at 600 K with a fixed double counting", "by_quantity": ["band gap, Sommerfeld coefficient: r²SCAN+DMFT at 600 K with a fixed double counting, paramagnetic"], "in_general": "Dynamical mean-field theory solves open d shells' density–density repulsion by quantum Monte Carlo, without magnetic order, spin–orbit coupling or correlations between atoms. It starts from DFT, with a fixed U lowering anions' p levels. U is from linear response (±0.5 eV), and J 70% of the atom's. Gaps are mostly within 1 eV of measurement (Fe₂O₃'s is nearly doubled), γ within about threefold. Some Mott insulators stay metallic. Its bands are r²SCAN's, or PBEsol's if that loop fails, lets a d count run away or loses a high spin. In our tests, whose pseudopotentials kept their model core charges, its gaps on r²SCAN's and PBEsol's bands differed by up to about 0.8 eV, either way. On r²SCAN's bands with those pseudopotentials, over a third of the high-spin oxides of Mn, Fe and Co didn't settle, and so got no values. On PBEsol's, the fluoride MnF₂'s gap is 2 to 4 eV too narrow. Quantum ESPRESSO gives the bands and U. TRIQS gives the orbitals and lattice sums, and w2dynamics the Monte Carlo, which TRIQS repeats. Our own scripts run the loop, fit the self-energy, and derive gaps, masses and γ.", "caveats": ["Peaks that lie over 1 eV away are rough, and may merge.", "A broad band may give none, though it holds many states. A lasting moment is the square root of the spin's correlation over an imaginary time of ħ/2kT.", "Hund's coupling, the double counting and the use of a U on anions were chosen here to suit measured gaps, masses and heat capacities, perhaps including this crystal's."]}, "caution": "Some of these results are doubtful; see the notes after them.", "values": {"paramagnet's_state_by_DMFT_(insulator_semimetal_bad_metal_damped_metal_or_Fermi_liquid)": "Fermi liquid", "paramagnet's_gap_by_DMFT_in_eV": 0, "magnetic_ions'_share_of_the_states_at_the_poorer_edge_of_the_gap_by_DMFT_taken_as_0_if_there_is_no_gap_or_a_wide_band_sets_it_in_%": 0, "mass_enhancement_by_DMFT": 1.0, "electronic_heat_capacity_coefficient_γ_by_DMFT_per_formula_unit_in_mJ/(mol_K²)": 5.8, "paramagnet's_largest_lasting_local_moment_along_one_axis_by_DMFT_in_μB": 0.0, "largest_instantaneous_local_moment_along_one_axis_by_DMFT_in_μB": 0.43}, "structure": {"cell": {"a": 10.158, "c": 7.409}, "sites": [["Tl", "2a", 0, 0, 0.25], ["Tl", "4c", "1/3", "2/3", 0.25], ["Ag", "6g", 0.2939, 0, 0.25], ["Se", "12i", 0.2034, 0.4068, 0]], "relaxed_in": "r²SCAN+rVV10", "starting_structure": "a measured one from the Crystallography Open Database"}, "notes_on_the_results": {"notes": ["DFT+DMFT of the paramagnet at 600 K, by w2dynamics and TRIQS on Quantum ESPRESSO's r²SCAN bands without spin (with a GGA's pseudopotentials, remade without their model core charges). The p levels are lowered by a fixed U, from linear response in other compounds: 3 eV on Se. The d shells have U from linear response in PBEsol and J at 70% of the free atom's: 7.6 and 0.74 eV for Ag. The double counting is fixed at the bands' own d counts, which holds the shells near those, in place of the density's feedback.", "The paramagnet has no gap. Within a few kT of the Fermi level it has 0.63 states per eV per atom, against 0.52 in the bands. Its quasiparticles are 1.00 times as heavy as band electrons. Without that mass, but shifted by the self-energy and interpolated onto a finer mesh, their bands would have 0.61 states per eV per atom over about 0.1 eV at the Fermi level, or 2.5 per formula unit. With the mass, that gives a γ of 5.8 mJ/(mol K²) per formula unit, or 1.5 per atom, to which phonons would add. Those shifted bands' states are 5% Ag d, and the mass is the mean over them of each orbital's own, which is 1 − Im Σ/ω at the first Matsubara frequency, with 1 for the rest. With neither the mass nor the shift, the same sum gives 1.2 states per eV per formula unit, and a γ of 2.9. The quasiparticles are long-lived, with no lasting moment of over 1.0 μB, so it is a Fermi liquid. Their scattering rate, as a half-width, is under 0.05 kT.", "Ag's d shell holds 9.81 electrons with its share of the bonds (9.68 in the bands), and that number fluctuates by ±0.41. Electrons in each orbital, lowest level first, with its mass enhancement (x and y lie about along the site's four shortest bonds): dz² 1.96 (1.02); mixed 1.99 (1.02); mixed 1.99 (1.02); dxy 1.99 (1.03); dx²−y² 1.87 (1.03).", "Ag's moment is 0.43 μB at any instant, as a root mean square along one axis, and 0.01 μB of that lasts rather than being screened. Independent electrons with these occupations would have 0.42 μB at any instant. Its d states peak at about −6.0 eV from the Fermi level. Peaks that lie over 1 eV away are rough, and may merge. A broad band may give none, though it holds many states. A lasting moment is the square root of the spin's correlation over an imaginary time of ħ/2kT. In a Fermi liquid it shrinks on cooling, and under about 0.15 μB it can't be told from zero."], "on_the_method": {"caveats": ["This structure dates from 1965 and is probably wrong: it has flat rings of six Se, and most of its Tl has no bond to Se."]}}, "run_times": {"this_calculation": ["Quantum ESPRESSO, PBEsol ground state with its orbital projections (24 atoms): 2.0 min on 16 vCPUs (Intel Xeon).", "Quantum ESPRESSO, DFPT@PBEsol linear-response Hubbard U with its ground state (24 atoms, 1 perturbed atom, coarse k- and q-meshes): 12 min on 16 vCPUs (AMD EPYC)."]}}